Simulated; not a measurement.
{"formula": "YCoCuGe2", "space_group": "I-4m2", "property": "orbital make-up of the electronic states", "method": {"name": "r²SCAN, with Löwdin's projections of the states", "program": "our DFT code", "known_error": "In our tests on 61 crystals, our DFT code and VASP agreed within 0.05 eV on a centre and 1 point on a share nine times in ten, but another choice of orbitals often changes a share by 10 to 60% of itself, and typically moves a centre by 0.1 eV, or by 0.3 for an early metal's d and 0.7 for a metal's p."}, "notes": ["Our DFT code projects the states on free atoms' orbitals, made orthogonal by Löwdin's method, and our own script averages over energy, so counts and shares are approximate.", "A shell's centre is the mean energy of the middle 80% of its filled states, over all its element's atoms, and its marks are the means around their 10% and 90% points. Its count includes its share of the bonds, so a formally empty shell has one too.", "Energies are from the Fermi level, and states are counted down to −12 eV, or −17 for Y 4d, Ge 4s and Ge 4p. A shell may have gaps between its marks, so its centre is a mean and needn't be a level. Weight in a distant band can pull a mark far out, and the centre too.", "Densities of states are of both spins, and are converged to about 5%, except beside narrow peaks and in dips. Those at the Fermi level are averaged over about 0.1 eV, so beside a steep edge they take in its tail.", "The rest of the states lies in shells that aren't named, such as most elements' outer s, or in no orbital, as between the atoms. Most metals' empty p shells aren't projected on, so their neighbours' counts and shares take in part of that weight.", "The d shell of Y is wide enough to take in part of the neighbours' states, so its weight in the filled states and at the Fermi level can be too high.", "The remaining notes are on the crystal's structure and ground state.", "r²SCAN puts the magnetic metals Cr, Fe and Co too low in energy beside many of their compounds, so one that has been made can seem unstable, most of all where that element is among its competing phases.", "r²SCAN can give a metal moments that are too large, or that the real one lacks, and can choose the wrong order."], "caution": "The crystal's structure or ground state is in some doubt; see the notes after the results.", "structure": {"cell": {"a": 4.007, "c": 10.214}, "sites": [["Y", "2a", 0, 0, 0], ["Co", "2c", 0, 0.5, 0.25], ["Cu", "2d", 0, 0.5, 0.75], ["Ge", "4e", 0, 0, 0.378]], "relaxed_in": "r²SCAN", "starting_structure": "a calculated one from the Alexandria database"}, "values": {"filled_shells": {"Y 4d": {"electrons_per_atom": 2.2, "centre_eV": -2.82, "lower_mark_eV": -8.5, "upper_mark_eV": -0.5}, "Co 3d": {"electrons_per_atom": 7.8, "centre_eV": -2.39, "lower_mark_eV": -4.1, "upper_mark_eV": -0.9}, "Cu 3d": {"electrons_per_atom": 9.7, "centre_eV": -3.83, "lower_mark_eV": -4.8, "upper_mark_eV": -2.6}, "Ge 4s": {"electrons_per_atom": 1.4, "centre_eV": -9.5, "lower_mark_eV": -11.2, "upper_mark_eV": -4.4}, "Ge 4p": {"electrons_per_atom": 3.2, "centre_eV": -3.66, "lower_mark_eV": -6.6, "upper_mark_eV": -1.2}}, "states_at_the_fermi_level_per_eV_per_atom": 0.3, "mean_states_per_eV_per_atom_in_ranges_from_the_fermi_level": {"−1.5 to 0 eV": 0.6, "−0.3 to 0 eV": 0.33, "0 to 0.3 eV": 0.32, "0 to 1.5 eV": 0.4}, "shares_at_the_fermi_level_percent": {"Co 3d": 33, "Y 4d": 26, "Ge 4p": 25, "Cu 3d": 5, "Ge 4s": 3, "the rest": 9}, "states_at_the_fermi_level_per_eV_per_atom_of_its_element": {"Y 4d": 0.39, "Co 3d": 0.49, "Cu 3d": 0.073, "Ge 4s": 0.021, "Ge 4p": 0.19}}, "ground_state": {"method": "r²SCAN", "program": "our DFT code", "energy_above_hull_meV_per_atom": 25, "magnetic_order": "ferromagnetic", "kind_of_order_is_decided_in_this_method": false}, "notes_on_the_results": {"notes": ["Within 1.5 eV of the Fermi level the density of states, per eV and atom and averaged over about 0.1 eV, is highest (0.98) at −1.40 eV. It stays above half of that from −2.18 to −0.63 eV, which reaches beyond those 1.5 eV. Within 1.5 eV of the Fermi level it is lowest (0.21) at +0.75 eV.", "The remaining notes are on the crystal's structure and ground state.", "The magnetic order is undecided, since the lowest states are too close to rank with confidence."]}, "run_times": {"this_property": ["Our DFT code, r²SCAN single point with density of states (5 atoms, 10×10×10 k-mesh, 18×18×18 k-mesh for the density of states, spin-polarised): 51 s on 16 vCPUs (AMD EPYC)."]}}